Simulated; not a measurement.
{"formula": "Ge3N4", "space_group": "Fd-3m", "property": "elastic stiffness", "method": {"name": "r²SCAN, from the stresses under strains of about 1% with the atoms relaxed, at 0 K", "program": "dft", "known_error": "In our tests of r²SCAN on semiconductors and insulators without moments, the bulk modulus was typically 6% from the measured one (167 crystals), and the shear modulus 4%, mostly too high (57)."}, "notes": ["The constants are the independent ones, in Voigt's notation.", "The first three moduli are a polycrystal's, as Hill's means of Reuss's and Voigt's bounds, and they give the sound speeds and the Debye temperature. The hydrostatic bulk modulus is a single crystal's, in the limit of zero pressure. The minimum conductivity is Cahill's estimate of what vibrations alone would carry in the same solid fully disordered, at high temperature, and isn't the crystal's.", "An elastically stable crystal can still have unstable vibrations.", "The remaining notes are on the crystal's structure and ground state.", "The gap in r²SCAN is typically 20 to 30% too narrow, by our tests."], "caution": "The crystal's structure or ground state is in some doubt; see the notes after the results.", "structure": {"origin_choice": 2, "cell": {"a": 8.215}, "sites": [["Ge", "8a", 0.125, 0.125, 0.125], ["Ge", "16d", 0.5, 0.5, 0.5], ["N", "32e", 0.2581, 0.2581, 0.2581]], "relaxed_in": "r²SCAN", "starting_structure": "a calculated one from the Materials Project"}, "values": {"bulk_modulus_GPa": 247, "shear_modulus_GPa": 182, "young_modulus_GPa": 438, "poisson_ratio": 0.2, "elastically_stable": true, "elastic_constants_GPa": {"C11": 404, "C12": 169, "C44": 244}, "density_g_per_cm3": 6.56, "hydrostatic_bulk_modulus_GPa": 247, "bulk_modulus_bounds_GPa": [247, 247], "shear_modulus_bounds_GPa": [170, 193], "universal_anisotropy_index": 0.66, "bulk_over_shear_modulus": 1.36, "young_moduli_along_x_y_z_GPa": [305, 305, 305], "linear_compressibilities_along_x_y_z_per_TPa": [1.35, 1.35, 1.35], "longitudinal_sound_speed_km_per_s": 8.64, "transverse_sound_speed_km_per_s": 5.26, "mean_sound_speed_km_per_s": 5.81, "debye_temperature_K": 806, "minimum_lattice_thermal_conductivity_W_per_m_K": 2.3}, "measured": ["Measured: bulk modulus 296 GPa (γ).", "Measured: bulk modulus 322 GPa (laser ultrasonics).", "Measured: density 6.57 g/cm³ (γ, spinel).", "Measured: shear modulus 188 GPa (laser ultrasonics).", "Measured: shear modulus 141 GPa (γ, spinel, nanoindentation)."], "ground_state": {"method": "r²SCAN", "program": "dft", "energy_above_hull_meV_per_atom": 108, "magnetic_order": "none"}, "notes_on_the_results": {"notes": ["The remaining notes are on the crystal's structure and ground state.", "The crystal lies 108 meV per atom above another structure of this formula, one from the Materials Project in space group P31c."]}, "run_times": {"this_property": ["r²SCAN relaxation in a fixed cell for the elastic constants, 2 runs (14 atoms, 5×5×5 k-mesh): 9 s (5 steps) and 13 s (4 steps) on 16 vCPUs (AMD EPYC)."]}}